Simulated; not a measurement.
{"material": "amorphous SiO₂/largely crystalline HfO₂ with an oxide layer of 50% Lu and 50% Ti", "family": "dipole layers between amorphous silica and largely crystalline hafnia", "design": {"dopant": "Lu", "codopant": "Ti", "share": 50}, "added_cations_1e14_per_cm2": {"Lu": 3.63, "Ti": 3.63}, "method": "Learned potentials made this structure. NEP89 quenched the two films, and PET-MAD relaxed them, and then, with every mass set to 25 u, melted the middle of the stack at 5000 K, held it at 3200 K for 4.5 ps, cooled it to 1400 K in 9 ps and then to 100 K, and relaxed it. r²SCAN at 500 eV (PAW, Γ point, dipole correction) then relaxed it for up to 12 steps, towards 0.12 eV/Å. Atoms tagged 0 stayed where the potentials put them, and those tagged 2 moved as one body. The undoped stacks' and crystalline oxides' values were calculated beforehand in the DFT code, with the same PAW files. A threshold shift is the vacuum step of a blank, which is the same stack with a layer of HfO₂, less this stack's.", "check_against_measurements": "This method missed its check: for six elements, differences between mean shifts were 0.32 V off, where 0.25 was allowed and predicting no change gives 0.44. That supports a large change's direction, and not its size. The other quantities are unchecked. No measured shift was compared for Lu. Measured with Ti alone, in other stacks: about +0.25 V for 1 nm of its oxide (Maeng et al., Applied Physics Letters 96, 082905, 2010).", "limits": "There is no silicon channel, gate metal or fixed charge, and the layer was put at the interface by hand. The potentials have no explicit long-range electrostatics. PET-MAD's energies favour large dipoles more than r²SCAN's do, so it probably exaggerates differences between layers. The slab's free faces can set its gap. The melt's height is fixed by an assumed volume for each oxide, which the added thickness mostly repeats.", "note": "This is one small glass. Its step scatters from glass to glass by 0.6 to 1.2 V, depending on the layer, so only the mean of many is a prediction. A state's shares are as the DFT code divides it among the atoms, and another division would give other shares.", "zero_of_the_shifts": "The blank only adds HfO₂ to HfO₂, which should shift nothing, yet its vacuum step lies 0.26 ± 0.05 V from that of the stack with no layer, for an unknown cause. So the zero of these shifts is unsure by about that much, and those from the blank were mostly more negative than the measured ones. This layer's mean shift is negative from the blank and positive from the stack with no layer, so the calculation doesn't show which way it moves a threshold.", "threshold_shift_of_all_cells_V": {"mean": -0.128, "standard_error": 0.069, "cells": 127, "mean_from_the_stack_with_no_layer": 0.135}, "r2SCAN": {"vacuum_step_hafnia_less_silica_eV": -1.233, "slab_gap_eV": 3.318, "highest_filled_state_shares": {"O": 0.94, "Si": 0.0, "Hf": 0.06, "Lu": 0.0, "Ti": 0.0}, "lowest_empty_state_shares": {"O": 0.21, "Si": 0.0, "Hf": 0.05, "Lu": 0.0, "Ti": 0.74}, "threshold_shift_V": -0.69, "largest_force_left_eV_per_angstrom": 0.111, "dopants": {"Lu": {"effective_coordination_number": 5.98, "oxygen_bond_angstrom": 2.257, "share_of_its_oxygens_on_Si": 0.53, "share_of_its_oxygens_on_Hf": 0.42}, "Ti": {"effective_coordination_number": 4.2, "oxygen_bond_angstrom": 1.875, "share_of_its_oxygens_on_Si": 0.18, "share_of_its_oxygens_on_Hf": 0.53}}, "Si_O_Si_bridges": 41, "oxygens_on_one_Si": 14, "O_O_bonds": 0}, "structure_from_the_learned_potentials": {"cell_angstrom": [10.5, 10.5, 29.0], "elements": "O O O O O Si O Si O O O O Si O Si O Si O Si O O O O Si O Si Si Si O Si O O O Si O Si Si O Si Si O O Si O O Si O Si O O O O O O O Si Si O O O O Si O O O O O O Si O O Si O O O O Hf O Hf Hf Hf Hf O O O O O O O Hf O O O O O O Hf O Hf Hf O O O O O O Hf O O O O Hf O Hf O O O Hf O Hf O O O O Hf O O O O O Hf Hf Hf O O Hf Hf O O Hf O Hf Hf Hf Lu O Lu O O O O Lu O O O Ti O O Ti Ti Lu O O O O Ti", "tags": "1110100010101001100111111110100100011111110100100011001110100000010000101121112222212122212111212212111121221121212122222211221222121111121121121111111111111111111111", "positions_angstrom": [[3.912, 1.868, 10.169], [2.469, 7.596, 9.859], [3.054, 6.079, 12.084], [7.817, 4.798, 8.052], [0.567, 2.603, 13.817], [1.522, 1.25, 6.301], [5.402, 3.393, 7.795], [4.64, 0.647, 6.432], [5.505, 10.22, 10.384], [2.52, 8.545, 5.481], [4.2, 4.372, 9.904], [1.077, 5.396, 6.782], [4.411, 0.511, 9.507], [9.558, 6.74, 8.013], [8.636, 4.002, 6.896], [9.585, 0.979, 9.454], [3.465, 7.304, 11.1], [3.071, 0.876, 6.187], [10.462, 2.067, 8.655], [8.052, 10.1, 10.856], [0.773, 4.939, 11.769], [4.924, 7.092, 10.46], [9.999, 10.176, 17.447], [10.314, 4.016, 10.876], [9.571, 2.24, 16.561], [0.16, 1.177, 17.099], [6.607, 9.886, 11.499], [1.106, 8.886, 6.198], [6.528, 5.601, 11.971], [4.436, 5.568, 5.8], [0.708, 10.421, 5.738], [0.574, 3.028, 9.842], [4.964, 9.688, 5.799], [10.241, 6.297, 6.594], [1.336, 2.779, 5.696], [9.731, 2.169, 13.051], [6.441, 5.622, 13.623], [8.414, 2.172, 14.028], [4.212, 3.174, 11.084], [9.584, 0.06, 10.801], [9.46, 5.095, 10.087], [7.502, 6.75, 9.76], [2.011, 4.146, 6.328], [0.225, 9.425, 10.838], [1.316, 8.785, 7.825], [4.153, 4.334, 8.28], [6.287, 0.01, 12.942], [5.995, 3.208, 6.271], [0.04, 7.7, 5.816], [4.352, 5.691, 7.421], [3.262, 8.526, 12.165], [5.114, 6.507, 14.017], [7.597, 3.036, 6.165], [9.241, 5.176, 5.926], [3.04, 10.13, 9.489], [2.151, 4.788, 12.56], [6.444, 6.859, 10.973], [9.753, 3.099, 7.637], [9.931, 0.749, 12.262], [5.626, 4.54, 5.406], [3.855, 8.33, 7.72], [4.02, 8.399, 6.09], [4.667, 7.1, 5.354], [5.421, 1.825, 5.667], [1.115, 1.322, 7.846], [6.648, 8.252, 11.868], [2.792, 3.655, 7.681], [5.012, 0.698, 8.017], [2.661, 8.774, 8.742], [3.067, 4.83, 5.286], [7.632, 6.642, 14.051], [8.626, 5.834, 8.982], [4.298, 5.699, 17.968], [7.491, 5.426, 17.916], [2.331, 2.105, 23.713], [2.522, 3.286, 19.564], [4.226, 9.77, 19.584], [1.1, 7.944, 18.645], [7.581, 8.503, 23.286], [2.329, 5.916, 22.19], [0.58, 8.504, 23.288], [0.581, 3.252, 23.288], [7.581, 7.03, 21.898], [9.255, 0.403, 20.151], [0.58, 9.754, 21.703], [0.666, 1.619, 18.589], [0.581, 1.781, 21.898], [5.831, 7.358, 23.712], [0.581, 4.504, 21.705], [6.024, 6.826, 18.257], [9.328, 9.797, 23.659], [5.877, 5.674, 20.083], [2.354, 10.458, 20.013], [7.492, 0.119, 18.044], [9.329, 2.105, 23.712], [9.215, 5.696, 20.057], [4.081, 8.502, 23.289], [7.579, 1.78, 21.898], [1.455, 9.414, 12.455], [5.83, 5.916, 22.19], [6.695, 4.193, 14.331], [7.868, 7.988, 18.265], [6.045, 7.929, 16.491], [4.47, 0.35, 17.794], [2.33, 7.356, 23.714], [9.524, 8.47, 19.885], [5.829, 0.667, 22.187], [9.33, 7.356, 23.713], [5.844, 0.481, 20.038], [3.758, 8.35, 18.066], [4.078, 4.502, 21.707], [0.416, 9.961, 19.511], [7.58, 9.753, 21.702], [9.75, 6.942, 18.539], [4.078, 9.752, 21.704], [6.244, 10.277, 15.766], [2.328, 9.798, 23.662], [2.329, 0.667, 22.188], [0.58, 7.031, 21.899], [9.33, 0.668, 22.187], [5.83, 2.107, 23.712], [5.829, 4.548, 23.664], [5.822, 8.41, 19.625], [0.951, 7.994, 13.719], [7.58, 3.252, 23.288], [4.08, 1.78, 21.899], [2.629, 5.986, 19.898], [4.08, 7.029, 21.902], [7.578, 4.503, 21.705], [2.327, 4.547, 23.665], [8.278, 9.252, 16.63], [9.33, 5.917, 22.189], [7.678, 9.484, 19.717], [2.04, 0.428, 13.422], [1.97, 5.134, 14.13], [6.09, 1.53, 17.966], [4.082, 4.449, 19.576], [9.33, 4.546, 23.661], [5.824, 3.183, 19.123], [8.333, 3.434, 15.578], [5.831, 9.798, 23.661], [0.539, 3.596, 19.426], [7.609, 4.34, 19.598], [4.08, 3.252, 23.289], [3.032, 7.092, 14.34], [9.084, 3.104, 19.428], [6.349, 8.54, 14.168], [4.002, 8.918, 15.0], [5.442, 2.89, 12.043], [2.923, 3.474, 12.066], [1.353, 0.793, 16.077], [5.841, 2.016, 13.917], [1.834, 3.351, 16.158], [3.896, 1.97, 14.703], [2.179, 6.463, 16.367], [2.118, 1.771, 14.71], [6.718, 2.527, 16.383], [0.516, 5.097, 18.025], [1.095, 4.851, 16.023], [4.809, 9.39, 16.48], [9.608, 7.142, 14.578], [9.783, 4.951, 15.363], [9.589, 7.578, 16.587], [8.428, 9.006, 14.691], [9.335, 3.207, 11.858], [2.585, 6.88, 18.192]]}, "structure_after_r2SCAN": {"cell_angstrom": [10.5, 10.5, 29.0], "elements": "O O O O O Si O Si O O O O Si O Si O Si O Si O O O O Si O Si Si Si O Si O O O Si O Si Si O Si Si O O Si O O Si O Si O O O O O O O Si Si O O O O Si O O O O O O Si O O Si O O O O Hf O Hf Hf Hf Hf O O O O O O O Hf O O O O O O Hf O Hf Hf O O O O O O Hf O O O O Hf O Hf O O O Hf O Hf O O O O Hf O O O O O Hf Hf Hf O O Hf Hf O O Hf O Hf Hf Hf Lu O Lu O O O O Lu O O O Ti O O Ti Ti Lu O O O O Ti", "tags": "1110100010101001100111111110100100011111110100100011001110100000010000101121112222212122212111212212111121221121212122222211221222121111121121121111111111111111111111", "positions_angstrom": [[3.949, 1.844, 10.22], [2.496, 7.598, 9.866], [3.254, 6.102, 12.02], [7.817, 4.798, 8.052], [0.762, 2.665, 13.676], [1.522, 1.25, 6.301], [5.402, 3.393, 7.795], [4.64, 0.647, 6.432], [5.628, 10.248, 10.302], [2.52, 8.545, 5.481], [4.227, 4.353, 9.9], [1.077, 5.396, 6.782], [4.453, 0.511, 9.514], [9.558, 6.74, 8.013], [8.636, 4.002, 6.896], [9.576, 0.999, 9.446], [3.603, 7.314, 11.013], [3.071, 0.876, 6.187], [10.462, 2.067, 8.655], [8.218, 9.925, 10.778], [0.95, 4.974, 11.66], [5.01, 7.059, 10.29], [10.442, 10.366, 17.347], [10.407, 4.067, 10.836], [9.967, 2.407, 16.436], [0.576, 1.365, 16.955], [6.741, 9.875, 11.385], [1.106, 8.886, 6.198], [6.621, 5.627, 11.9], [4.436, 5.568, 5.8], [0.708, 10.421, 5.738], [0.615, 3.039, 9.808], [4.964, 9.688, 5.799], [10.241, 6.297, 6.594], [1.336, 2.779, 5.696], [9.896, 2.207, 12.986], [6.714, 5.704, 13.546], [8.636, 2.193, 14.027], [4.328, 3.167, 11.088], [9.694, 0.045, 10.761], [9.503, 5.134, 10.084], [7.559, 6.813, 9.711], [2.011, 4.146, 6.328], [0.413, 9.499, 10.754], [1.316, 8.785, 7.825], [4.153, 4.334, 8.28], [6.538, 0.059, 12.811], [5.995, 3.208, 6.271], [0.04, 7.7, 5.816], [4.352, 5.691, 7.421], [3.544, 8.558, 12.066], [5.418, 6.587, 14.025], [7.597, 3.036, 6.165], [9.241, 5.176, 5.926], [3.086, 10.108, 9.525], [2.3, 4.857, 12.508], [6.494, 6.877, 10.904], [9.753, 3.099, 7.637], [9.995, 0.787, 12.192], [5.626, 4.54, 5.406], [3.855, 8.33, 7.72], [4.02, 8.399, 6.09], [4.667, 7.1, 5.354], [5.421, 1.825, 5.667], [1.115, 1.322, 7.846], [6.648, 8.262, 11.794], [2.792, 3.655, 7.681], [5.012, 0.698, 8.017], [2.661, 8.774, 8.742], [3.067, 4.83, 5.286], [7.935, 6.737, 13.856], [8.626, 5.834, 8.982], [4.796, 5.934, 17.819], [7.916, 5.656, 17.752], [2.842, 2.354, 23.562], [3.024, 3.532, 19.421], [4.718, 9.979, 19.45], [1.609, 8.186, 18.481], [8.092, 8.751, 23.135], [2.84, 6.165, 22.04], [1.091, 8.752, 23.138], [1.092, 3.501, 23.137], [8.092, 7.278, 21.747], [9.757, 0.631, 19.985], [1.091, 10.003, 21.553], [1.151, 1.832, 18.415], [1.092, 2.03, 21.748], [6.342, 7.606, 23.561], [1.092, 4.753, 21.555], [6.491, 7.099, 18.131], [9.839, 10.045, 23.509], [6.376, 5.956, 19.932], [2.857, 10.685, 19.87], [7.886, 0.263, 17.831], [9.84, 2.354, 23.561], [9.672, 5.962, 19.914], [4.592, 8.751, 23.138], [8.09, 2.029, 21.747], [1.75, 9.5, 12.278], [6.34, 6.165, 22.039], [7.018, 4.276, 14.227], [8.384, 8.162, 18.179], [6.608, 8.38, 16.4], [4.9, 0.611, 17.708], [2.841, 7.605, 23.564], [10.044, 8.694, 19.761], [6.34, 0.916, 22.037], [9.841, 7.604, 23.563], [6.351, 0.717, 19.901], [4.273, 8.561, 17.95], [4.589, 4.751, 21.556], [0.93, 10.169, 19.364], [8.091, 10.002, 21.552], [10.267, 7.166, 18.416], [4.589, 10.001, 21.554], [6.388, 10.716, 15.441], [2.839, 10.046, 23.512], [2.84, 0.916, 22.038], [1.091, 7.279, 21.748], [9.841, 0.916, 22.036], [6.341, 2.355, 23.562], [6.34, 4.797, 23.514], [6.336, 8.658, 19.511], [1.255, 8.13, 13.59], [8.091, 3.501, 23.138], [4.591, 2.029, 21.748], [3.134, 6.246, 19.751], [4.591, 7.278, 21.751], [8.089, 4.752, 21.554], [2.838, 4.796, 23.514], [8.756, 9.366, 16.506], [9.841, 6.166, 22.039], [8.207, 9.714, 19.57], [2.31, 0.542, 13.202], [2.116, 5.31, 14.045], [6.53, 1.741, 17.958], [4.59, 4.688, 19.437], [9.84, 4.794, 23.511], [6.295, 3.427, 19.1], [8.682, 3.592, 15.488], [6.342, 10.047, 23.511], [1.028, 3.761, 19.293], [8.094, 4.6, 19.443], [4.591, 3.501, 23.139], [3.337, 7.22, 14.241], [9.561, 3.342, 19.317], [6.651, 8.647, 14.087], [4.377, 8.991, 14.916], [5.628, 2.891, 11.946], [3.094, 3.508, 12.137], [1.734, 0.933, 15.907], [6.167, 2.048, 13.836], [2.15, 3.493, 15.979], [4.169, 2.091, 14.545], [2.607, 6.597, 16.267], [2.41, 1.893, 14.495], [7.146, 2.823, 16.454], [0.95, 5.273, 17.922], [1.432, 5.008, 15.95], [5.194, 9.732, 16.302], [9.932, 7.224, 14.42], [10.104, 5.125, 15.293], [10.06, 7.754, 16.435], [8.738, 9.112, 14.576], [9.443, 3.289, 11.854], [3.094, 7.098, 18.044]]}, "run_times": ["melt and quench of 2 cells with the learned potential PET-MAD, 64 runs (166 atoms): 2,174 to 5,168 s each on 4 vCPUs (AMD EPYC, Intel Xeon).", "r²SCAN relaxation, 128 runs (166 atoms): 127 to 1,199 s each on 16 vCPUs (AMD EPYC, Intel Xeon).", "HSE06 single point, 3 runs (166 atoms): 508 to 997 s each on 16 vCPUs (AMD EPYC, Intel Xeon)."]}